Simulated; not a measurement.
{"formula": "Ca4MgZn5", "space_group": "P4/mmm", "property": "Bader charges", "method": {"name": "r²SCAN, with Bader's analysis of the density", "program": "our DFT code", "known_error": "In our tests on over 100 crystals, our DFT code's and VASP's mean charges of an element differed by 0.01 e in the median, and by about 0.3 e at most, in perchlorates, where our DFT code's match a calculation with all the electrons."}, "notes": ["Sites are numbered by element in the order of the structure's list, and are given only where an element's atoms differ by 0.05 e or more.", "A Bader charge is not an oxidation state: in a salt it's usually smaller, and in an alloy it also counts how the atoms share the space.", "Our own script averages the atoms' charges, and gives any maximum of the density on a bond between two like atoms of a non-metal or metalloid to those atoms.", "Electrons between the atoms, as in an electride, count as an atom's unless the density has a maximum there."], "values": {"mean_charges_e": {"Ca": 1.29, "Mg": 1.44, "Zn": -1.32}, "charges_of_unlike_sites_e": {"Zn1": -1.29, "Zn2": -1.36, "Zn3": -1.29}, "mean_basin_volumes_Å3": {"Ca": 15.3, "Mg": 7.9, "Zn": 32.1}}, "structure": {"cell": {"a": 3.574, "c": 17.96}, "sites": [["Ca", "2g", 0, 0, 0.1891], ["Ca", "2g", 0, 0, 0.396], ["Mg", "1a", 0, 0, 0], ["Zn", "1d", 0.5, 0.5, 0.5], ["Zn", "2h", 0.5, 0.5, 0.0788], ["Zn", "2h", 0.5, 0.5, 0.2925]], "relaxed_in": "r²SCAN", "starting_structure": "a calculated one from the Alexandria database"}, "ground_state": {"method": "r²SCAN", "program": "our DFT code", "energy_above_hull_meV_per_atom": 71, "magnetic_order": "none"}, "run_times": {"this_property": ["Our DFT code, r²SCAN single point with Bader charges (10 atoms, 392 k-points): 28 s on 4 vCPUs (AMD EPYC)."]}}